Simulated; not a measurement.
{"material": "In₀.₁₈₇₅Ga₀.₈₁₂₅P₀.₈₁₂₅Sb₀.₁₈₇₅/Hg₀.₃₇₅Zn₀.₆₂₅S on Ge(110)", "family": "junctions between semiconductors of different families", "design": {"substrate": "Ge", "face": "110", "first": "In0.1875Ga0.8125P0.8125Sb0.1875", "second": "Hg0.375Zn0.625S"}, "junction": "In₀.₁₈₇₅Ga₀.₈₁₂₅P₀.₈₁₂₅Sb₀.₁₈₇₅/Hg₀.₃₇₅Zn₀.₆₂₅S on Ge(110)", "substrate": "Ge", "face": "110", "method": "VASP. Each layer is strained to the substrate's lattice and relaxed in r²SCAN+rVV10. Its band edges are HSE06's, plus the shift that spin–orbit coupling gives the valence edge in r²SCAN. A superlattice of the two, relaxed in r²SCAN, lines them up. An alloy's conduction edge is the centre of its lowest unfolded valley. Its valence edge comes from the centre of its cell's three top levels, split again by the standard three-band formula, with its parents' calculated splitting under this strain and the cell's own strength of spin–orbit coupling.", "check_against_measurements": {"summary": "Against 14 measured junctions between families, the barrier for holes missed by 0.38 eV on average and by up to 0.75. Ten have germanium or its tin alloy as one side, six of them from one laboratory, and all ten steps came out too large in size. Only two join a III–V to a II–VI, and both came out about 0.2 eV too small. The other two, with silicon and copper chloride, came out 0.6 eV too small, and silicon-rich layers were left out of these rules after that was seen. Ten were measured on (001), where the offset depends on the interface's make-up, and all were calculated on (110). Barriers for electrons missed by 0.34 on average, their changes were no better than predicting none, and the gaps weren't scored.", "properties": {"barrier for holes": {"bar": "missed, with values 0.38 eV off on average against a bar of 0.34, though its error in a change is 0.17 where predicting no change has 0.49", "least_change_taken_as_resolved": "0.65 eV"}}, "failed": {"barrier for electrons": "an error in a change of 0.34 eV, against a bar of 0.17 and 0.33 for predicting no change"}}, "limits": "The atoms are at rest and the interfaces abrupt. Each layer is taken as coherent and uniform, whether or not it could be grown so. This method's gaps are mostly too small, by up to about 0.3 eV in cubic III–V compounds, 0.5 in cubic II–VI ones and 0.9 in ZnO, so it can close a narrow gap that is really open. Real interfaces between families mix and dope each other, which is left out. Against the centre of the top levels in cells of 256 atoms, in r²SCAN without spin–orbit coupling, an alloy's valence edge was mostly within 0.04 eV, but up to 0.12 too low in alloys of very unlike anions, whose highest, partly localised level lay up to 0.18 above it. The small cell also mixes the valleys, so the conduction edge can lie 0.3 eV above the cell's lowest level, and is then uncertain by about 0.1.", "definition": "A barrier is the step in energy that a carrier meets in passing from the first layer into the second, as the mean of the superlattice's two interfaces. For electrons it is the second layer's conduction edge less the first's, and for holes the first layer's valence edge less the second's.", "barriers_eV": {"HSE06": {"electrons": -0.812, "holes": 0.854}, "HSE06 with spin–orbit coupling": {"electrons": -0.812, "holes": 0.939}}, "alignment_as_calculated": "of type II, with electrons in the second layer and holes in the first, whose edges lie 0.86 eV apart", "first_layer": {"material": "In0.1875Ga0.8125P0.8125Sb0.1875", "cell": "one special quasirandom structure of 32 atoms", "unstrained_a_by_Vegards_law_A": 5.645, "mean_strain_in_plane_percent": 0.09, "strain_along_growth_axis_percent": 0.0, "mean_tensile_stress_in_plane_GPa": 0.4, "mean_bond_lengths_A": {"Ga–P": 2.387, "Ga–Sb": 2.58, "In–P": 2.531, "In–Sb": 2.721}, "band_gap_eV": {"HSE06": 1.764, "HSE06 with spin–orbit coupling": 1.671}, "HSE06_valleys_above_conduction_edge_eV": {"Γ": [0.0], "L": [0.17, 0.03, 0.12, 0.12], "Δ": [0.15, 0.19, 0.09], "X": [0.15, 0.23, 0.12]}, "splitting_of_top_two_valence_bands_from_its_parents_under_this_strain_eV": 0.006, "small_cells_own_highest_level_above_the_valence_edge_eV": 0.091, "structure_before_relaxing": {"cell_A": [[7.99, 0.0, 0.0], [0.0, 11.3, 0.0], [0.0, 0.0, 7.979]], "symbols": ["In", "P", "Ga", "Sb", "Ga", "Sb", "Ga", "P", "Ga", "P", "Ga", "P", "Ga", "Sb", "Ga", "P", "In", "P", "Ga", "P", "Ga", "P", "Ga", "P", "In", "P", "Ga", "P", "Ga", "P", "Ga", "P"], "positions_A": [[0.0, 0.0, 0.997], [0.0, 1.412, 2.992], [1.998, 2.825, 2.992], [1.998, 4.238, 0.997], [0.0, 0.0, 4.987], [0.0, 1.412, 6.982], [1.998, 2.825, 6.982], [1.998, 4.238, 4.987], [0.0, 5.65, 0.997], [0.0, 7.062, 2.992], [1.998, 8.475, 2.992], [1.998, 9.888, 0.997], [0.0, 5.65, 4.987], [0.0, 7.062, 6.982], [1.998, 8.475, 6.982], [1.998, 9.888, 4.987], [3.995, 0.0, 0.997], [3.995, 1.412, 2.992], [5.993, 2.825, 2.992], [5.993, 4.238, 0.997], [3.995, 0.0, 4.987], [3.995, 1.412, 6.982], [5.993, 2.825, 6.982], [5.993, 4.238, 4.987], [3.995, 5.65, 0.997], [3.995, 7.062, 2.992], [5.993, 8.475, 2.992], [5.993, 9.888, 0.997], [3.995, 5.65, 4.987], [3.995, 7.062, 6.982], [5.993, 8.475, 6.982], [5.993, 9.888, 4.987]]}, "structure_after_relaxing": {"cell_A": [[7.99, 0.0, 0.0], [0.0, 11.3, 0.0], [0.0, 0.0, 7.983]], "symbols": ["In", "P", "Ga", "Sb", "Ga", "Sb", "Ga", "P", "Ga", "P", "Ga", "P", "Ga", "Sb", "Ga", "P", "In", "P", "Ga", "P", "Ga", "P", "Ga", "P", "In", "P", "Ga", "P", "Ga", "P", "Ga", "P"], "positions_A": [[0.005, -0.129, 1.141], [-0.019, 1.435, 3.131], [2.011, 2.708, 3.162], [1.954, 4.155, 1.028], [-0.019, -0.129, 4.882], [-0.012, 1.436, 6.894], [2.127, 2.855, 6.785], [2.042, 4.285, 4.924], [-0.145, 5.635, 1.148], [-0.029, 7.066, 3.04], [2.009, 8.423, 3.04], [2.055, 9.711, 1.033], [-0.004, 5.547, 4.868], [-0.019, 7.058, 6.965], [2.104, 8.554, 6.928], [2.026, 9.912, 4.942], [3.996, 0.038, 1.014], [4.018, 1.456, 3.109], [5.977, 2.818, 3.062], [6.01, 4.159, 1.056], [4.024, 0.011, 4.958], [4.029, 1.47, 6.864], [5.891, 2.96, 6.948], [5.952, 4.285, 4.954], [4.105, 5.817, 1.005], [4.009, 7.153, 3.124], [5.974, 8.448, 3.062], [5.941, 9.714, 1.031], [4.003, 5.687, 4.953], [4.014, 7.164, 6.84], [5.889, 8.582, 6.905], [5.966, 9.913, 4.938]]}}, "second_layer": {"material": "Hg0.375Zn0.625S", "cell": "one special quasirandom structure of 32 atoms", "unstrained_a_by_Vegards_law_A": 5.573, "mean_strain_in_plane_percent": 1.38, "strain_along_growth_axis_percent": -1.67, "mean_tensile_stress_in_plane_GPa": 1.6, "mean_bond_lengths_A": {"Hg–S": 2.551, "Zn–S": 2.354}, "band_gap_eV": {"HSE06": 1.806, "HSE06 with spin–orbit coupling": 1.799}, "HSE06_valleys_above_conduction_edge_eV": {"Γ": [0.0], "L": [1.43, 1.43, 1.66, 1.62], "X": [2.26, 2.26, 2.2], "Δ": [2.34, 2.34, 2.29]}, "splitting_of_top_two_valence_bands_from_its_parents_under_this_strain_eV": 0.092, "small_cells_own_highest_level_above_the_valence_edge_eV": 0.083, "structure_before_relaxing": {"cell_A": [[7.99, 0.0, 0.0], [0.0, 11.3, 0.0], [0.0, 0.0, 7.817]], "symbols": ["Hg", "S", "Hg", "S", "Zn", "S", "Hg", "S", "Hg", "S", "Zn", "S", "Hg", "S", "Zn", "S", "Zn", "S", "Zn", "S", "Zn", "S", "Zn", "S", "Hg", "S", "Zn", "S", "Zn", "S", "Zn", "S"], "positions_A": [[0.0, 0.0, 0.977], [0.0, 1.412, 2.931], [1.998, 2.825, 2.931], [1.998, 4.238, 0.977], [0.0, 0.0, 4.885], [0.0, 1.412, 6.84], [1.998, 2.825, 6.84], [1.998, 4.238, 4.885], [0.0, 5.65, 0.977], [0.0, 7.062, 2.931], [1.998, 8.475, 2.931], [1.998, 9.888, 0.977], [0.0, 5.65, 4.885], [0.0, 7.062, 6.84], [1.998, 8.475, 6.84], [1.998, 9.888, 4.885], [3.995, 0.0, 0.977], [3.995, 1.412, 2.931], [5.993, 2.825, 2.931], [5.993, 4.238, 0.977], [3.995, 0.0, 4.885], [3.995, 1.412, 6.84], [5.993, 2.825, 6.84], [5.993, 4.238, 4.885], [3.995, 5.65, 0.977], [3.995, 7.062, 2.931], [5.993, 8.475, 2.931], [5.993, 9.888, 0.977], [3.995, 5.65, 4.885], [3.995, 7.062, 6.84], [5.993, 8.475, 6.84], [5.993, 9.888, 4.885]]}, "structure_after_relaxing": {"cell_A": [[7.99, 0.0, 0.0], [0.0, 11.3, 0.0], [0.0, 0.0, 7.75]], "symbols": ["Hg", "S", "Hg", "S", "Zn", "S", "Hg", "S", "Hg", "S", "Zn", "S", "Hg", "S", "Zn", "S", "Zn", "S", "Zn", "S", "Zn", "S", "Zn", "S", "Hg", "S", "Zn", "S", "Zn", "S", "Zn", "S"], "positions_A": [[-0.013, -0.116, 0.969], [-0.126, 1.391, 3.035], [2.06, 2.683, 2.956], [1.988, 4.256, 0.969], [-0.035, -0.074, 4.844], [-0.126, 1.391, 6.652], [2.06, 2.683, 6.731], [2.121, 4.412, 4.844], [-0.088, 5.702, 0.969], [-0.003, 7.356, 2.917], [2.034, 8.544, 2.95], [2.148, 9.826, 0.969], [-0.097, 5.645, 4.844], [-0.003, 7.356, 6.77], [2.034, 8.544, 6.737], [1.998, 9.973, 4.844], [4.04, -0.083, 0.969], [4.137, 1.237, 2.91], [5.954, 2.746, 2.94], [5.97, 4.02, 0.969], [4.032, -0.097, 4.844], [4.137, 1.237, 6.777], [5.954, 2.746, 6.747], [5.821, 4.163, 4.844], [4.039, 5.744, 0.969], [4.015, 7.222, 3.043], [5.968, 8.536, 2.949], [5.858, 9.767, 0.969], [4.023, 5.725, 4.844], [4.015, 7.222, 6.644], [5.968, 8.536, 6.738], [5.999, 9.91, 4.844]]}}, "superlattice_before_relaxing": {"cell_A": [[7.99, 0.0, 0.0], [0.0, 11.3, 0.0], [0.0, 0.0, 31.466]], "symbols": ["In", "P", "Ga", "Sb", "Ga", "Sb", "Ga", "P", "Ga", "P", "Ga", "P", "Ga", "Sb", "Ga", "P", "In", "P", "Ga", "P", "Ga", "P", "Ga", "P", "In", "P", "Ga", "P", "Ga", "P", "Ga", "P", "In", "P", "Ga", "Sb", "Ga", "Sb", "Ga", "P", "Ga", "P", "Ga", "P", "Ga", "Sb", "Ga", "P", "In", "P", "Ga", "P", "Ga", "P", "Ga", "P", "In", "P", "Ga", "P", "Ga", "P", "Ga", "P", "Hg", "S", "Hg", "S", "Zn", "S", "Hg", "S", "Hg", "S", "Zn", "S", "Hg", "S", "Zn", "S", "Zn", "S", "Zn", "S", "Zn", "S", "Zn", "S", "Hg", "S", "Zn", "S", "Zn", "S", "Zn", "S", "Hg", "S", "Hg", "S", "Zn", "S", "Hg", "S", "Hg", "S", "Zn", "S", "Hg", "S", "Zn", "S", "Zn", "S", "Zn", "S", "Zn", "S", "Zn", "S", "Hg", "S", "Zn", "S", "Zn", "S", "Zn", "S"], "positions_A": [[0.005, 11.171, 1.141], [7.971, 1.435, 3.131], [2.011, 2.708, 3.162], [1.954, 4.155, 1.028], [7.971, 11.171, 4.882], [7.978, 1.436, 6.894], [2.127, 2.855, 6.785], [2.042, 4.285, 4.924], [7.845, 5.635, 1.148], [7.962, 7.066, 3.04], [2.009, 8.423, 3.04], [2.055, 9.711, 1.033], [7.986, 5.547, 4.868], [7.971, 7.058, 6.965], [2.104, 8.554, 6.928], [2.026, 9.912, 4.942], [3.996, 0.038, 1.014], [4.018, 1.456, 3.109], [5.977, 2.818, 3.062], [6.01, 4.159, 1.056], [4.024, 0.011, 4.958], [4.029, 1.47, 6.864], [5.891, 2.96, 6.948], [5.952, 4.285, 4.954], [4.105, 5.817, 1.005], [4.009, 7.153, 3.124], [5.974, 8.448, 3.062], [5.941, 9.714, 1.031], [4.003, 5.687, 4.953], [4.014, 7.164, 6.84], [5.889, 8.582, 6.905], [5.966, 9.913, 4.938], [0.005, 11.171, 9.125], [7.971, 1.435, 11.115], [2.011, 2.708, 11.146], [1.954, 4.155, 9.011], [7.971, 11.171, 12.865], [7.978, 1.436, 14.878], [2.127, 2.855, 14.769], [2.042, 4.285, 12.908], [7.845, 5.635, 9.132], [7.962, 7.066, 11.023], [2.009, 8.423, 11.024], [2.055, 9.711, 9.016], [7.986, 5.547, 12.852], [7.971, 7.058, 14.949], [2.104, 8.554, 14.911], [2.026, 9.912, 12.925], [3.996, 0.038, 8.998], [4.018, 1.456, 11.093], [5.977, 2.818, 11.046], [6.01, 4.159, 9.039], [4.024, 0.011, 12.942], [4.029, 1.47, 14.847], [5.891, 2.96, 14.931], [5.952, 4.285, 12.938], [4.105, 5.817, 8.989], [4.009, 7.153, 11.107], [5.974, 8.448, 11.046], [5.941, 9.714, 9.014], [4.003, 5.687, 12.936], [4.014, 7.164, 14.823], [5.889, 8.582, 14.888], [5.966, 9.913, 12.922], [7.977, 11.184, 16.936], [7.865, 1.391, 19.002], [2.06, 2.683, 18.923], [1.988, 4.256, 16.936], [7.956, 11.226, 20.81], [7.865, 1.391, 22.619], [2.06, 2.683, 22.698], [2.121, 4.412, 20.81], [7.902, 5.702, 16.936], [7.987, 7.356, 18.884], [2.034, 8.544, 18.917], [2.148, 9.826, 16.936], [7.893, 5.645, 20.81], [7.987, 7.356, 22.737], [2.034, 8.544, 22.704], [1.998, 9.973, 20.81], [4.04, 11.217, 16.936], [4.137, 1.237, 18.877], [5.954, 2.746, 18.907], [5.97, 4.02, 16.936], [4.032, 11.203, 20.811], [4.137, 1.237, 22.744], [5.954, 2.746, 22.714], [5.821, 4.163, 20.81], [4.039, 5.744, 16.936], [4.015, 7.222, 19.01], [5.968, 8.536, 18.916], [5.858, 9.767, 16.936], [4.023, 5.725, 20.81], [4.015, 7.222, 22.611], [5.968, 8.536, 22.705], [5.999, 9.91, 20.81], [7.977, 11.184, 24.685], [7.865, 1.391, 26.752], [2.06, 2.683, 26.673], [1.988, 4.256, 24.685], [7.956, 11.226, 28.56], [7.865, 1.391, 30.369], [2.06, 2.683, 30.447], [2.121, 4.412, 28.56], [7.902, 5.702, 24.685], [7.987, 7.356, 26.633], [2.034, 8.544, 26.667], [2.148, 9.826, 24.685], [7.893, 5.645, 28.56], [7.987, 7.356, 30.487], [2.034, 8.544, 30.454], [1.998, 9.973, 28.56], [4.04, 11.217, 24.686], [4.137, 1.237, 26.627], [5.954, 2.746, 26.657], [5.97, 4.02, 24.685], [4.032, 11.203, 28.561], [4.137, 1.237, 30.494], [5.954, 2.746, 30.464], [5.821, 4.163, 28.56], [4.039, 5.744, 24.685], [4.015, 7.222, 26.759], [5.968, 8.536, 26.666], [5.858, 9.767, 24.685], [4.023, 5.725, 28.56], [4.015, 7.222, 30.361], [5.968, 8.536, 30.455], [5.999, 9.91, 28.56]]}, "superlattice_after_relaxing": {"cell_A": [[7.99, 0.0, 0.0], [0.0, 11.3, 0.0], [0.0, 0.0, 31.466]], "symbols": ["In", "P", "Ga", "Sb", "Ga", "Sb", "Ga", "P", "Ga", "P", "Ga", "P", "Ga", "Sb", "Ga", "P", "In", "P", "Ga", "P", "Ga", "P", "Ga", "P", "In", "P", "Ga", "P", "Ga", "P", "Ga", "P", "In", "P", "Ga", "Sb", "Ga", "Sb", "Ga", "P", "Ga", "P", "Ga", "P", "Ga", "Sb", "Ga", "P", "In", "P", "Ga", "P", "Ga", "P", "Ga", "P", "In", "P", "Ga", "P", "Ga", "P", "Ga", "P", "Hg", "S", "Hg", "S", "Zn", "S", "Hg", "S", "Hg", "S", "Zn", "S", "Hg", "S", "Zn", "S", "Zn", "S", "Zn", "S", "Zn", "S", "Zn", "S", "Hg", "S", "Zn", "S", "Zn", "S", "Zn", "S", "Hg", "S", "Hg", "S", "Zn", "S", "Hg", "S", "Hg", "S", "Zn", "S", "Hg", "S", "Zn", "S", "Zn", "S", "Zn", "S", "Zn", "S", "Zn", "S", "Hg", "S", "Zn", "S", "Zn", "S", "Zn", "S"], "positions_A": [[-0.018, 11.292, 1.069], [7.976, 1.55, 3.072], [2.005, 2.834, 3.206], [1.896, 4.309, 1.111], [7.978, 11.279, 4.832], [7.986, 1.552, 6.848], [2.14, 2.966, 6.833], [2.053, 4.391, 4.975], [7.828, 5.824, 1.102], [7.957, 7.178, 3.044], [1.993, 8.547, 3.05], [1.989, 9.775, 1.032], [7.99, 5.637, 4.854], [7.975, 7.176, 6.932], [2.109, 8.672, 6.923], [2.037, 10.03, 4.945], [4.007, -0.04, 1.108], [4.022, 1.582, 3.067], [5.999, 2.957, 3.042], [6.097, 4.211, 0.998], [4.027, 0.147, 4.943], [4.036, 1.578, 6.868], [5.894, 3.067, 6.943], [5.948, 4.392, 4.954], [4.152, 5.787, 1.061], [4.012, 7.266, 3.096], [5.989, 8.562, 3.111], [5.995, 9.747, 1.079], [4.005, 5.809, 4.937], [4.019, 7.285, 6.823], [5.893, 8.705, 6.918], [5.963, 10.037, 4.963], [0.012, 11.296, 9.089], [7.975, 1.552, 11.089], [2.013, 2.821, 11.188], [1.955, 4.27, 9.052], [7.986, 11.31, 12.854], [8.013, 1.564, 14.886], [2.176, 2.967, 14.881], [2.05, 4.377, 12.975], [7.843, 5.747, 9.091], [7.96, 7.158, 10.986], [2.007, 8.519, 11.002], [2.055, 9.824, 9.009], [7.992, 5.651, 12.825], [8.003, 7.232, 14.85], [2.142, 8.675, 14.835], [2.032, 10.04, 12.881], [3.999, 0.146, 9.003], [4.022, 1.578, 11.092], [5.984, 2.938, 11.042], [6.013, 4.269, 9.028], [4.01, 0.141, 12.943], [3.99, 1.454, 14.937], [5.832, 2.923, 14.899], [5.95, 4.372, 12.965], [4.107, 5.925, 8.956], [4.018, 7.26, 11.072], [5.986, 8.562, 11.039], [5.95, 9.833, 9.02], [4.004, 5.774, 12.881], [4.009, 7.257, 14.733], [5.874, 8.661, 14.813], [5.967, 10.053, 12.906], [7.983, 11.173, 16.924], [7.836, 1.283, 19.086], [2.033, 2.522, 18.863], [2.11, 4.122, 16.872], [7.945, 11.101, 20.86], [7.86, 1.267, 22.664], [2.049, 2.582, 22.627], [2.109, 4.291, 20.734], [7.918, 5.538, 16.896], [7.991, 7.238, 18.888], [2.041, 8.414, 18.921], [2.198, 9.762, 16.929], [7.889, 5.544, 20.831], [7.985, 7.229, 22.77], [2.032, 8.42, 22.704], [1.992, 9.851, 20.812], [4.021, 11.306, 16.829], [4.128, 1.11, 18.9], [5.915, 2.62, 18.94], [5.867, 3.983, 17.009], [4.029, 11.072, 20.824], [4.127, 1.121, 22.746], [5.95, 2.628, 22.727], [5.818, 4.053, 20.832], [4.03, 5.901, 16.755], [4.014, 7.105, 19.017], [5.966, 8.413, 18.88], [5.805, 9.735, 16.894], [4.018, 5.602, 20.806], [4.007, 7.09, 22.618], [5.964, 8.405, 22.696], [5.994, 9.778, 20.797], [7.972, 11.055, 24.719], [7.863, 1.261, 26.788], [2.066, 2.537, 26.617], [1.976, 4.127, 24.647], [7.947, 11.079, 28.579], [7.83, 1.277, 30.369], [2.024, 2.675, 30.5], [2.142, 4.293, 28.48], [7.896, 5.587, 24.738], [7.989, 7.241, 26.687], [2.036, 8.432, 26.688], [2.143, 9.697, 24.697], [7.93, 5.51, 28.597], [7.943, 7.141, 30.63], [1.994, 8.462, 30.56], [1.992, 9.829, 28.605], [4.037, 11.085, 24.675], [4.141, 1.093, 26.624], [5.95, 2.616, 26.674], [5.963, 3.898, 24.706], [4.038, 11.075, 28.568], [4.166, 1.247, 30.394], [5.995, 2.802, 30.533], [5.828, 4.077, 28.543], [4.021, 5.617, 24.705], [4.014, 7.112, 26.773], [5.966, 8.415, 26.677], [5.855, 9.634, 24.686], [4.025, 5.624, 28.571], [4.016, 7.138, 30.396], [5.977, 8.493, 30.569], [5.999, 9.76, 28.593]]}, "run_times": ["r²SCAN+rVV10 relaxation of a strained layer in VASP, 2 runs (32 atoms): 2,779 to 2,978 s each on 16 vCPUs (AMD EPYC, Intel Xeon).", "r²SCAN and HSE06 levels of a strained layer in VASP, 2 runs (32 atoms): 1,526 to 2,314 s each on 16 vCPUs (AMD EPYC, Intel Xeon).", "r²SCAN levels of a strained layer, without and with spin–orbit coupling, in VASP, 2 runs (32 atoms): 766 to 1,013 s each on 16 vCPUs (AMD EPYC, Intel Xeon).", "r²SCAN relaxation of the superlattice in VASP (128 atoms): 3,815 s on 60 vCPUs (AMD EPYC)."]}